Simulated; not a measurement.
{"formula": "KNp(SO4)2", "space_group": "P-1", "property": "dielectric response", "method": {"name": "r²SCAN finite displacements for the vibrations and the Born charges, by forces and Berry phases, and HSE06 perturbation theory for the electronic permittivity, at 0 K, in its magnetic order", "program": "dft", "known_error": "In our tests of this method on magnetic insulators in which HSE06 gave a value, most of them with a U, the electronic permittivity was typically 5% from the measured one (12 crystals, whose mean errors reached 10%), and the static one typically 7% (15, many measured at room temperature, whose mean errors reached 21%)."}, "notes": ["Perturbation theory here doesn't take r²SCAN with spin, so the electronic permittivity is HSE06's, on the same structure.", "The indices and the reflectance, at normal incidence, hold well below the gap and above the vibrations, and the polarisability is by Clausius and Mossotti's relation. A single permittivity is a mean over directions, and the single index and the reflectance follow from the mean electronic permittivity. The principal indices are listed lowest first, and the birefringence is their spread.", "Tensors have x along a and y in the plane of a and b, and a Born tensor is that of the atom at its site's listed position, with a row for each direction of the field. An element's sites are numbered in the structure's order.", "The listed frequencies are harmonic, at Γ and transverse, with each degenerate set given once. Stability away from Γ wasn't calculated.", "The values leave out spin–orbit coupling.", "The remaining notes are on the crystal's structure and ground state.", "A partly filled 5f shell has several states in r²SCAN, and a calculation can end in one that is up to 0.1 eV per atom above the lowest, with another gap and another ranking of the magnetic orders.", "The ground state's moments on neptunium are the spins alone, without the orbital moments that spin–orbit coupling brings. The real moments on neptunium, and their order, may be quite different, or they may vanish.", "r²SCAN puts the filled 5f levels of neptunium too high and the empty ones too low, so the real gap may be much wider than r²SCAN's, as it was by 1.5 to 2 eV in our tests of three dioxides.", "With spin–orbit coupling a gap in r²SCAN is usually too narrow, so it needn't be nearer the real one than the gap without.", "r²SCAN can choose the wrong magnetic order, or give one to a crystal that really has none."], "caution": "The crystal's structure or ground state is in some doubt; see the notes after the results.", "structure": {"cell": {"a": 5.437, "b": 7.007, "c": 8.382, "alpha": 86.26, "beta": 88.03, "gamma": 88.44}, "sites": [["K", "2i", 0.248, 0.348, 0.1808], ["Np", "2i", 0.3183, 0.1801, 0.6969], ["S", "2i", 0.224, 0.6927, 0.547], ["S", "2i", 0.2409, 0.8276, 0.0707], ["O", "2i", 0.0152, 0.716, 0.1041], ["O", "2i", 0.0275, 0.2267, 0.4794], ["O", "2i", 0.2153, 0.549, 0.6825], ["O", "2i", 0.2312, 0.9255, 0.9108], ["O", "2i", 0.2694, 0.9612, 0.199], ["O", "2i", 0.3275, 0.6107, 0.4008], ["O", "2i", 0.3911, 0.8515, 0.5793], ["O", "2i", 0.4616, 0.6963, 0.0778]], "relaxed_in": "r²SCAN", "starting_structure": "a measured one from the Crystallography Open Database"}, "values": {"static_permittivity": 8.57, "electronic_permittivity": 2.81, "ionic_permittivity": 5.75, "refractive_index": 1.68, "principal_refractive_indices": [1.631, 1.7, 1.701], "birefringence": 0.07, "reflectance_below_the_gap": 0.064, "electronic_polarisability_Å3_per_formula_unit": 14.3, "static_permittivity_tensor": [[9.61, -0.1, -0.34], [-0.1, 7.92, -1.04], [-0.34, -1.04, 8.18]], "electronic_permittivity_tensor": [[2.89, 0, 0], [0, 2.73, -0.11], [0, -0.11, 2.82]], "born_charges_e": [{"site": "K", "mean": 1.28, "tensor": [[1.16, -0.01, -0.06], [-0.02, 1.39, 0.14], [-0.05, 0.15, 1.28]]}, {"site": "Np", "mean": 4.22, "tensor": [[4.47, -0.02, 0.18], [-0.15, 3.87, -0.37], [-0.03, -0.47, 4.3]]}, {"site": "S1", "mean": 3.82, "tensor": [[4.2, -0.21, -0.25], [0.45, 3.82, -0.72], [0.22, -0.22, 3.44]]}, {"site": "S2", "mean": 3.66, "tensor": [[4.1, 0.33, 0.22], [0, 2.83, -0.61], [0.23, -0.78, 4.06]]}, {"site": "O1", "mean": -1.62, "tensor": [[-2.4, -0.47, 0.56], [-0.37, -1.15, 0.15], [0.47, 0.22, -1.31]]}, {"site": "O2", "mean": -1.74, "tensor": [[-2.73, 0.59, -0.69], [0.39, -1.14, 0.23], [-0.64, 0.18, -1.37]]}, {"site": "O3", "mean": -1.61, "tensor": [[-1.08, 0.13, 0.03], [0.03, -2.18, 0.93], [0, 0.78, -1.58]]}, {"site": "O4", "mean": -1.68, "tensor": [[-1.06, -0.05, -0.01], [-0.02, -1.3, 0.95], [0.01, 1.07, -2.69]]}, {"site": "O5", "mean": -1.49, "tensor": [[-1.57, -0.06, -0.38], [0.06, -1.29, -0.24], [-0.36, -0.3, -1.63]]}, {"site": "O6", "mean": -1.51, "tensor": [[-1.51, -0.02, 0.63], [-0.12, -1.28, -0.12], [0.53, -0.14, -1.75]]}, {"site": "O7", "mean": -1.71, "tensor": [[-1.58, -0.57, 0.11], [-0.66, -2.23, -0.29], [0, -0.53, -1.32]]}, {"site": "O8", "mean": -1.6, "tensor": [[-2.01, 0.36, -0.34], [0.4, -1.33, -0.05], [-0.39, 0.03, -1.44]]}], "infrared_active_frequencies_cm-1": [91, 104, 108, 115, 127, 143, 148, 160, 165, 192, 202, 207, 213, 220, 250, 429, 454, 473, 487, 583, 593, 596, 603, 634, 649, 980, 984, 1045, 1070, 1095, 1108, 1146, 1221], "permittivity_that_each_adds": [0.22, 0.48, 0.74, 0.86, 0.12, 0.45, 0.34, 0.58, 0.37, 0.2, 0.21, 0.17, 0.09, 0.11, 0.05, 0.01, 0.0, 0.01, 0.01, 0.02, 0.05, 0.01, 0.04, 0.06, 0.02, 0.01, 0.0, 0.11, 0.06, 0.07, 0.09, 0.16, 0.0], "other_optical_frequencies_cm-1": [68, 70, 85, 94, 115, 130, 150, 153, 155, 167, 176, 189, 194, 196, 205, 209, 228, 239, 429, 435, 467, 470, 591, 606, 612, 617, 640, 652, 986, 993, 1064, 1079, 1099, 1122, 1140, 1148], "highest_polar_longitudinal_frequency_cm-1": 1256}, "ground_state": {"method": "r²SCAN", "program": "dft", "energy_above_hull_meV_per_atom": 0, "magnetic_order": "ferromagnetic", "kind_of_order_is_decided_in_this_method": false}, "notes_on_the_results": {"notes": ["Of the 5.75 that the ions add to the mean permittivity, 0.86 comes from the vibration at 115 cm⁻¹ (kinetic energy 37% Np, 30% O, 23% K and 10% S), 0.74 from that at 108 cm⁻¹ (57% O, 24% Np and 15% S) and 0.58 from that at 160 cm⁻¹ (69% O and 19% Np). The lowest vibration that adds 0.1 or more is at 91 cm⁻¹ (78% K and 12% Np), and adds 0.22. The polar vibrations' mean frequency, weighted by what each adds and taken over inverse squares, is 138 cm⁻¹.", "The lowest optical vibration's kinetic energy is 77% Np and 12% K, and the highest one's 55% O and 45% S.", "The structure's symmetry forbids piezoelectricity.", "For comparison, the crystal was relaxed again and calculated wholly in PBEsol, with a U of 4 eV on Np. Its volume there is the same. Its gap on the k-mesh is then 4.07 eV. That gives a mean electronic permittivity of 3.03 and a static one of 8.96, with the lowest vibration at 67 cm⁻¹. That relaxation, and any run in PBEsol with phonons or Berry phases, count in this record's times, but not in its values.", "The remaining notes are on the crystal's structure and ground state.", "The magnetic order is undecided, since the lowest states are too close to rank with confidence."]}, "run_times": {"this_property": ["r²SCAN finite-difference Γ-point phonons with their ground state (24 atoms, 48 k-points, spin-polarised): 93 min on 16 vCPUs (Intel Xeon).", "r²SCAN single point with Berry-phase polarisation, 73 runs (24 atoms, 96 k-points, spin-polarised): 2.1 to 9.4 min each on 16 vCPUs, summing to 6.2 h.", "HSE06 single point (24 atoms, 18 k-points, spin-polarised): 4.3 min on 16 vCPUs (AMD EPYC).", "HSE06 DFPT permittivity and Born charges with their ground state (24 atoms, 18 k-points, spin-polarised): 26 min on 32 vCPUs (AMD EPYC).", "PBEsol+U single point, 4 runs (24 atoms, spin-polarised): from 20 s (18 k-points, light settings) to 92 s (32 k-points) on 4 vCPUs, summing to 3.0 min.", "PBEsol+U single point (24 atoms, 120 k-points, spin-polarised): 2.2 min on 16 vCPUs (Intel Xeon).", "PBEsol+U search for the lowest filling of the orbitals, 2 runs (24 atoms, spin-polarised, light settings): 22 s (12 k-points) and 72 s (8 k-points) on 4 vCPUs (Intel Xeon).", "PBEsol+U relaxation (24 atoms, 32 k-points, spin-polarised, 10 steps): 66 s on 16 vCPUs (AMD EPYC).", "PBEsol+U single point with band energies, 2 runs (24 atoms, 120 k-points, spin-polarised): 66 s (bands at 84 k-points) and 71 s (bands at 114 k-points) on 16 vCPUs (Intel Xeon).", "PBEsol+U DFPT Γ-point phonons, permittivity and Born charges with their ground state (24 atoms, 32 k-points, 128-point k-mesh for the field's response in a reduced basis, spin-polarised): 87 min on 16 vCPUs (Intel Xeon).", "Together these used 163 vCPU-hours."]}}